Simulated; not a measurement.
{"subject": "A step of wet etching: the Ti–N bond of Ti(OOH)(OH)₂–NHTi(OH)₃, attacked in water by HF₂⁻, with 3 further water molecules", "context": "The cluster is a free molecule that stands for one site of titanium nitride in peroxide, with no lattice to hold it. A metal starts with at most four neighbours here, fewer than it has in many solids, and so may react far more easily than its film. Its levels include its uptake of water, which is taken to be fast, so they aren't like for like with a nonmetal's. It can take up only the case's own few waters, which it shares with any second metal, so it may still have too few. The etchant is met in buffered and dilute HF. Clusters and etchants are crossed systematically, so this needn't be a workable etch, and one step's rate isn't a film's etch rate.", "cluster_smiles": "O[O][Ti:1]([OH])([OH])[NH:2][Ti]([OH])([OH])[OH]", "etchant_smiles": "[F-:3].F", "numbered_atoms": "1 is the centre, 2 leaves it, and 3 or an atom like it attacks. Protons on N, O, S and halogens are free to move, so the names are of the starting forms.", "total_charge": -1, "method": {"search": "A learned potential (OrbMol-v2), with a correction for the solvent that we fitted to DFT, searched at random for the complexes, intermediates and saddles, with protons passing directly or by way of the other molecules. It kept only paths on which the named etchant breaks the named bond, though a water may bind the centre too, and which leave the cluster's other bonds whole. So an attack by another of the molecules, on another bond or on a capping group may be faster. It also left out structures with a further bridge to a metal, which can be much lower. Most of that search ran on a quicker network that we taught to copy the potential, which then refined the lowest. A second search tried more of the waters on each metal, and other ways of sharing them and their protons, at the minima and saddles of the likelier paths, and a third did so again at those that then seemed to decide the barrier. DFT converged those that seemed clearly lower, and ωB97M-V chose among them. B3LYP-D4 binds each of a metal's ligands about 10 kJ/mol more weakly than ωB97M-V. That, and its liking for H₃O⁺, were then allowed for in choosing those forms, the paths and the side wells. All structures are closed shells, so no path by way of radicals, or of the solid's own electrons and holes, was searched.", "structures_and_vibrations": "B3LYP-D4 in PySCF, in a C-PCM continuum of water with SMD's radii (but at least 2 Å for metals), then converged the lowest candidates, followed each saddle downhill to both its ends by relaxations in short steps, and gave the vibrations, by differences of its forces. Its basis is def2-SVP on H to F, and def2-TZVP on heavier atoms without the main groups' f functions, with diffuse functions on N, chalcogens and halogens. Every structure, vibration and energy here is from DFT or beyond. ", "energies": "Final energies are single points by PySCF, in the def2-TZVPD basis with density fitting, in SMD's continuum of water at 25 °C, with SMD18's radii for Br and I and at least 2 Å for each metal. Elements past Kr have def2's scalar-relativistic core potentials, and there is no other relativity, no spin–orbit coupling and no counterpoise correction. The second continuum is C-PCM, with 1.2 times the van der Waals radii (1.32 Å for H, and at least 2.4 Å for metals) and no surface tensions. The values in a vacuum are on the same structures. There most ions with two or more negative charges don't bind their last electrons, which only the basis holds in. CCSD(T) is a composite estimate of its basis limit in a vacuum, with ωB97M-V's solvation energy added: Hartree–Fock in quadruple zeta, MP2's correlation extrapolated from triple and quadruple zeta (both by PySCF), and Psi4's DLPNO-CCSD(T) less its local MP2 in triple zeta, with its normal cut-offs, but for a tight one on pairs and looser ones on triples. The bases are jun-cc-pV(n+d)Z for H, B to F and Al to Cl, cc-pwCVnZ for the d block, and aug-cc-pwCVnZ less its highest diffuse shell for the heavier p block, with core potentials from Cu on. The d block's outer cores and the heavier p block's d shells are correlated, and other cores are frozen. On 14 small reactions of ours, the local approximation was 0.014 eV (0.6% of their mean size) from canonical CCSD(T) on average, and at most 0.04 eV (3%), and bound every complex a little too weakly.", "charges_and_bond_orders": "Charges, Wiberg's bond orders (both in intrinsic atomic orbitals) and frontier levels are ωB97M-V's in SMD. Atoms are numbered by their lines in that point's own structure, and angles are in degrees.", "free_energies": "A free energy adds to each method's energy the zero-point and thermal terms of a rigid rotor and harmonic oscillator, with Grimme's free-rotor entropy for soft modes, at 1 mol/L. Each state is the lowest arrangement that was found for it, with no symmetry number or entropy of conformers, so values are for one bond. Changes of conformer and of hydrogen bonds, the moves of protons away from an intermediate's centre or within the reactants' and products' complexes, and a metal's uptake of water are all taken to be fast.", "barriers_and_rates": "The barrier is the largest rise in free energy along the path, from the separate reactants, their complex, or any intermediate that is reached before that rise's top. B3LYP-D4, with estimated thermal terms, judges which minima off the path are so reached. But where such a minimum seemed deep enough to raise the barrier, and its way in lay within about 30 kJ/mol of that top, ωB97M-V at 25 °C settles it for all methods. Every method's barrier is along the path that is lowest by ωB97M-V, which needn't be its own lowest. Rates are Eyring's, with no tunnelling or recrossing. The continuum is that of pure water at 25 °C at every temperature, which is a rough stand-in for a hot or concentrated bath, and its own entropy is counted in the energy. Bringing molecules together costs a gas's entropy here, so a barrier from the separate reactants probably grows too fast with temperature, by roughly 15 kJ/mol in 100 K, and these rates give no reliable activation energy."}, "known_errors": "These calculations missed their check against measurements, in every method. On 31 measured rates of molecules in water, ωB97M-V's barriers are 13 kJ/mol (17%) off on average, which is over a hundredfold in rate. It orders 49 of 53 clearly different pairs of molecules' rates rightly, but its differences are about as far off as the measured ones are large. Against 19 etch rates of Si, Ge and their compounds, each taken as one site's barrier, it's 27 kJ/mol (30%) off, and orders only 16 of 21 clear pairs rightly, so it doesn't predict selectivities. Its 22 activation energies are 30 kJ/mol (51%) too low on average. No molecule tested an oxidation, fluoride's attack on Si, or any bond of Si or Ge but Si–O, and nothing tested HfO₂, ZrO₂, a low-k film or any III–V compound but AlN. For metals, ωB97M-V's barriers are 15 kJ/mol (29%) too low on average for eight exchanges on dissolved Al and Ga. Against nine etch rates of metals' oxides they are 44 (54%) too low, and order only 8 of 14 clear pairs rightly. In our own tests, three new searches in place of the one, with an earlier and less thorough way of following them up, moved 102 barriers by 4 kJ/mol (6%) on average, 13 of them by over 10, and by at most 26. Converging and vibrating the structures again in a triple-zeta basis on every atom moved 21 smaller cases' barriers by 1.2 kJ/mol (1.4%) on average, and by at most 4. The forces leave out the grid's response. Adding it, on a finer grid, moved 34 structures' free energies by 0.3 kJ/mol on average (0.4% of a typical barrier), and by at most 3.", "separate_reactants": {"about": "The zero of every level is the cluster alone at 1 mol/L, and the etchant together with its waters at 1 mol/L, each in the continuum. The cluster's form has NH₂(Ti)(Ti) and O(Ti) in place of the named form's NH(Ti)(Ti) and OH(Ti), since none was found that is clearly lower by ωB97M-V. Its metal has taken up no more water there, so the other levels include any that it then binds. The etchant's waters are arranged as in a further search, for forms with fewer hydrogen bonds, whose softer vibrations lower the free energy. ", "cluster": {"centre": "Ti3", "centre's_charge": 1.51, "centre's_neighbours": [{"atoms": "Ti3–N6", "group": "NH₂(Ti), which leaves", "length_ang": 2.068, "bond_order": 0.58, "charge": -0.94, "hydrogen_bonds_accepted": 0}, {"atoms": "Ti3–O1", "group": "OH(O)", "length_ang": 2.08, "bond_order": 0.37, "charge": -0.38, "hydrogen_bonds_accepted": 0, "angle_from_the_leaving_atom": 87}, {"atoms": "Ti3–O2", "group": "O(O)", "length_ang": 1.869, "bond_order": 0.8, "charge": -0.42, "hydrogen_bonds_accepted": 0, "angle_from_the_leaving_atom": 120}, {"atoms": "Ti3–O4", "group": "OH", "length_ang": 1.803, "bond_order": 1.06, "charge": -0.74, "hydrogen_bonds_accepted": 0, "angle_from_the_leaving_atom": 98}, {"atoms": "Ti3–O5", "group": "OH", "length_ang": 1.798, "bond_order": 1.06, "charge": -0.75, "hydrogen_bonds_accepted": 0, "angle_from_the_leaving_atom": 110}], "highest_filled_eV": -10.706, "lowest_empty_eV": 0.516}, "etchant_with_its_waters": {"molecules": "HF₂⁻ + 3 H₂O", "highest_filled_eV": -11.33, "imaginary_modes_counted_as_real_per_cm": ["52i"]}}, "mechanism": "binding first: the metal takes a new group, beside its waters or in place of one, and the bond breaks afterwards", "lowest_path_found": [{"point": "the reactants' complex", "molecules": "Ti₂H₁₄NO₁₀⁺ + 2 F⁻", "free_energy_at_25_C_kJ_per_mol": {"ωB97M-V": 1.4, "PBE0-D3(BJ)": 15.3, "r²SCAN-D4": -3.4, "LC-ωPBE-D3(BJ)": 6.2, "ωB97M-V in C-PCM": -13.5}, "energy_without_thermal_terms_by_ωB97M-V_kJ_per_mol": -100.5, "centre": "Ti3", "centre's_charge": 1.46, "centre's_neighbours": [{"atoms": "Ti3–N6", "group": "NH₂(Ti), which leaves", "length_ang": 2.149, "bond_order": 0.48, "charge": -0.95, "hydrogen_bonds_accepted": 0}, {"atoms": "Ti3–O1", "group": "OH(O)", "length_ang": 2.104, "bond_order": 0.33, "charge": -0.4, "hydrogen_bonds_accepted": 0, "angle_from_the_leaving_atom": 88}, {"atoms": "Ti3–O2", "group": "O(O)", "length_ang": 1.886, "bond_order": 0.77, "charge": -0.44, "hydrogen_bonds_accepted": 0, "angle_from_the_leaving_atom": 91}, {"atoms": "Ti3–O4", "group": "OH", "length_ang": 1.825, "bond_order": 1.0, "charge": -0.77, "hydrogen_bonds_accepted": 0, "angle_from_the_leaving_atom": 92}, {"atoms": "Ti3–O13", "group": "OH", "length_ang": 1.849, "bond_order": 0.95, "charge": -0.79, "hydrogen_bonds_accepted": 0, "angle_from_the_leaving_atom": 161}, {"atoms": "Ti3–O14", "group": "OH₂", "length_ang": 2.11, "bond_order": 0.36, "charge": -0.73, "hydrogen_bonds_accepted": 1, "angle_from_the_leaving_atom": 78}]}, {"point": "saddle 1", "what": "Between the two ends of its descents, Ti3–F12 forms.", "unstable_mode_per_cm": "109i", "that_mode_mostly_changes": ["Ti3–F12"], "free_energy_at_25_C_kJ_per_mol": {"ωB97M-V": 8.4, "PBE0-D3(BJ)": 22.2, "r²SCAN-D4": 3.3, "LC-ωPBE-D3(BJ)": 15.7, "ωB97M-V in C-PCM": -10.2}, "energy_without_thermal_terms_by_ωB97M-V_kJ_per_mol": -97.4, "centre": "Ti3", "centre's_charge": 1.47, "centre's_neighbours": [{"atoms": "Ti3–N6", "group": "NH₂(Ti), which leaves", "length_ang": 2.11, "bond_order": 0.53, "charge": -0.93, "hydrogen_bonds_accepted": 0}, {"atoms": "Ti3–O1", "group": "OH(O)", "length_ang": 2.26, "bond_order": 0.22, "charge": -0.42, "hydrogen_bonds_accepted": 0, "angle_from_the_leaving_atom": 92}, {"atoms": "Ti3–O2", "group": "O(O)", "length_ang": 1.922, "bond_order": 0.68, "charge": -0.46, "hydrogen_bonds_accepted": 0, "angle_from_the_leaving_atom": 86}, {"atoms": "Ti3–O4", "group": "OH", "length_ang": 1.824, "bond_order": 1.04, "charge": -0.75, "hydrogen_bonds_accepted": 0, "angle_from_the_leaving_atom": 98}, {"atoms": "Ti3–O5", "group": "OH₂", "length_ang": 2.177, "bond_order": 0.29, "charge": -0.73, "hydrogen_bonds_accepted": 0, "angle_from_the_leaving_atom": 167}, {"atoms": "Ti3–O9", "group": "OH", "length_ang": 1.823, "bond_order": 1.03, "charge": -0.78, "hydrogen_bonds_accepted": 0, "angle_from_the_leaving_atom": 95}, {"atoms": "Ti3–F12", "group": "F", "length_ang": 2.798, "bond_order": 0.07, "charge": -0.68, "hydrogen_bonds_accepted": 3, "angle_from_the_leaving_atom": 86}]}, {"point": "intermediate 1", "what": "an intermediate with the bond whole, and a new group other than water on the metal", "molecules": "Ti₂H₁₀NO₈F + F⁻ + 2 H₂O", "free_energy_at_25_C_kJ_per_mol": {"ωB97M-V": -39.6, "PBE0-D3(BJ)": -28.3, "r²SCAN-D4": -44.1, "LC-ωPBE-D3(BJ)": -31.9, "ωB97M-V in C-PCM": -50.8}, "energy_without_thermal_terms_by_ωB97M-V_kJ_per_mol": -136.3, "centre": "Ti3", "centre's_charge": 1.52, "centre's_neighbours": [{"atoms": "Ti3–N6", "group": "NH₂(Ti), which leaves", "length_ang": 2.082, "bond_order": 0.56, "charge": -0.94, "hydrogen_bonds_accepted": 0}, {"atoms": "Ti3–O1", "group": "OH(O)", "length_ang": 2.147, "bond_order": 0.3, "charge": -0.41, "hydrogen_bonds_accepted": 0, "angle_from_the_leaving_atom": 95}, {"atoms": "Ti3–O2", "group": "O(O)", "length_ang": 1.876, "bond_order": 0.8, "charge": -0.43, "hydrogen_bonds_accepted": 0, "angle_from_the_leaving_atom": 136}, {"atoms": "Ti3–O5", "group": "OH", "length_ang": 1.821, "bond_order": 1.01, "charge": -0.76, "hydrogen_bonds_accepted": 0, "angle_from_the_leaving_atom": 116}, {"atoms": "Ti3–O9", "group": "OH₂", "length_ang": 2.087, "bond_order": 0.39, "charge": -0.75, "hydrogen_bonds_accepted": 0, "angle_from_the_leaving_atom": 80}, {"atoms": "Ti3–F11", "group": "F", "length_ang": 1.834, "bond_order": 0.74, "charge": -0.53, "hydrogen_bonds_accepted": 0, "angle_from_the_leaving_atom": 87}]}, {"point": "held point 1", "what": "No clearly lower saddle was found for this part, in which Ti3–N6 breaks. So B3LYP-D4 held that bond at a series of lengths, and relaxed each structure from its neighbour, starting from an arrangement that the learned potential had searched for. This is that scan's highest point.", "scan's_lengths_ang": [2.23, 2.38, 2.54, 2.7, 2.85, 3.02, 3.18, 3.34], "scan's_B3LYP-D4_energies_above_a_minimum_with_the_bond_whole_kJ_per_mol": [10.6, 9.8, 10.9, 11.3, 13.9, 16.0, 16.9, 17.1], "free_energy_at_25_C_kJ_per_mol": {"ωB97M-V": -15.5, "PBE0-D3(BJ)": -10.4, "r²SCAN-D4": -29.9, "LC-ωPBE-D3(BJ)": -4.6, "ωB97M-V in C-PCM": -34.5}, "energy_without_thermal_terms_by_ωB97M-V_kJ_per_mol": -103.9, "centre": "Ti3", "centre's_charge": 1.49, "centre's_neighbours": [{"atoms": "Ti3–N6", "group": "NH₂(Ti), which leaves", "length_ang": 3.34, "bond_order": 0.04, "charge": -0.9, "hydrogen_bonds_accepted": 0}, {"atoms": "Ti3–O1", "group": "OH(O)", "length_ang": 2.037, "bond_order": 0.41, "charge": -0.41, "hydrogen_bonds_accepted": 0, "angle_from_the_leaving_atom": 86}, {"atoms": "Ti3–O2", "group": "O(O)", "length_ang": 1.923, "bond_order": 0.63, "charge": -0.47, "hydrogen_bonds_accepted": 1, "angle_from_the_leaving_atom": 73}, {"atoms": "Ti3–O5", "group": "OH", "length_ang": 1.822, "bond_order": 1.0, "charge": -0.78, "hydrogen_bonds_accepted": 0, "angle_from_the_leaving_atom": 171}, {"atoms": "Ti3–O9", "group": "OH", "length_ang": 1.772, "bond_order": 1.14, "charge": -0.77, "hydrogen_bonds_accepted": 0, "angle_from_the_leaving_atom": 75}, {"atoms": "Ti3–F11", "group": "F", "length_ang": 1.842, "bond_order": 0.68, "charge": -0.56, "hydrogen_bonds_accepted": 0, "angle_from_the_leaving_atom": 68}], "other_imaginary_modes_counted_as_real_per_cm": ["158i"]}, {"point": "the products' complex", "molecules": "TiH₃O₄F₂⁻ + TiH₉NO₅ + H₂O", "free_energy_at_25_C_kJ_per_mol": {"ωB97M-V": -107.0, "PBE0-D3(BJ)": -85.0, "r²SCAN-D4": -105.1, "LC-ωPBE-D3(BJ)": -98.5, "ωB97M-V in C-PCM": -119.6}, "energy_without_thermal_terms_by_ωB97M-V_kJ_per_mol": -208.3, "centre": "Ti3", "centre's_charge": 1.5, "centre's_neighbours": [{"atoms": "Ti3–N6", "group": "NH₃(Ti), which leaves", "length_ang": 6.235, "bond_order": 0, "charge": -0.78, "hydrogen_bonds_accepted": 0}, {"atoms": "Ti3–O2", "group": "O(O)", "length_ang": 2.0, "bond_order": 0.53, "charge": -0.53, "hydrogen_bonds_accepted": 1}, {"atoms": "Ti3–O4", "group": "OH₂", "length_ang": 2.064, "bond_order": 0.41, "charge": -0.74, "hydrogen_bonds_accepted": 0}, {"atoms": "Ti3–O5", "group": "O", "length_ang": 1.679, "bond_order": 1.63, "charge": -0.76, "hydrogen_bonds_accepted": 2}, {"atoms": "Ti3–F11", "group": "F", "length_ang": 1.864, "bond_order": 0.65, "charge": -0.59, "hydrogen_bonds_accepted": 0}, {"atoms": "Ti3–F12", "group": "F", "length_ang": 1.891, "bond_order": 0.59, "charge": -0.59, "hydrogen_bonds_accepted": 1}]}], "barrier": {"at_25_C_kJ_per_mol": {"ωB97M-V": 24.1, "PBE0-D3(BJ)": 22.2, "r²SCAN-D4": 14.2, "LC-ωPBE-D3(BJ)": 27.3, "ωB97M-V in C-PCM": 16.3}, "range_over_the_methods_kJ_per_mol": 13.1, "that_range_as_percent_of_ωB97M-V's_barrier": 54, "by_ωB97M-V_it_runs": "from intermediate 1 to held point 1", "its_parts_by_ωB97M-V_kJ_per_mol": {"energy_in_a_vacuum": -3.6, "the_continuum": 36.1, "zero_point_energy": -9.1, "thermal_enthalpy": -1.2, "minus_T_times_entropy": 2.0}, "the_same_rise_by_the_structures'_B3LYP-D4_kJ_per_mol": 8.7}, "rates": [{"celsius": 25, "barrier_by_ωB97M-V_kJ_per_mol": 24.1, "log10_of_the_rate_per_second_with_1_mol_per_L_of_etchant": {"ωB97M-V": 8.6, "PBE0-D3(BJ)": 8.9, "r²SCAN-D4": 10.3, "LC-ωPBE-D3(BJ)": 8.0, "ωB97M-V in C-PCM": 9.9}}, {"celsius": 80, "barrier_by_ωB97M-V_kJ_per_mol": 24.4, "log10_of_the_rate_per_second_with_1_mol_per_L_of_etchant": {"ωB97M-V": 9.3, "PBE0-D3(BJ)": 7.3, "r²SCAN-D4": 10.1, "LC-ωPBE-D3(BJ)": 8.3, "ωB97M-V in C-PCM": 10.4}}], "another_path": {"mechanism": "binding first: the metal takes a new group, beside its waters or in place of one, and the bond breaks afterwards", "points": ["the reactants' complex", "saddle 1", "intermediate 1", {"point": "saddle 2", "what": "Between the two ends of its descents, Ti3–F12 forms.", "unstable_mode_per_cm": "65i", "that_mode_mostly_changes": ["Ti3–F12"], "free_energy_at_25_C_kJ_per_mol": {"ωB97M-V": -9.2, "PBE0-D3(BJ)": 2.7, "r²SCAN-D4": -8.5, "LC-ωPBE-D3(BJ)": -4.6, "ωB97M-V in C-PCM": -9.8}, "energy_without_thermal_terms_by_ωB97M-V_kJ_per_mol": -125.8, "centre": "Ti3", "centre's_charge": 1.37, "centre's_neighbours": [{"atoms": "Ti3–N6", "group": "NH₂(Ti), which leaves", "length_ang": 2.173, "bond_order": 0.42, "charge": -0.96, "hydrogen_bonds_accepted": 0}, {"atoms": "Ti3–O2", "group": "O(O)", "length_ang": 1.95, "bond_order": 0.69, "charge": -0.52, "hydrogen_bonds_accepted": 0, "angle_from_the_leaving_atom": 157}, {"atoms": "Ti3–O5", "group": "O", "length_ang": 1.658, "bond_order": 1.86, "charge": -0.74, "hydrogen_bonds_accepted": 0, "angle_from_the_leaving_atom": 102}, {"atoms": "Ti3–O9", "group": "OH₂", "length_ang": 2.122, "bond_order": 0.34, "charge": -0.75, "hydrogen_bonds_accepted": 0, "angle_from_the_leaving_atom": 81}, {"atoms": "Ti3–F11", "group": "F", "length_ang": 1.879, "bond_order": 0.61, "charge": -0.61, "hydrogen_bonds_accepted": 0, "angle_from_the_leaving_atom": 87}, {"atoms": "Ti3–F12", "group": "F", "length_ang": 2.97, "bond_order": 0.05, "charge": -0.65, "hydrogen_bonds_accepted": 3, "angle_from_the_leaving_atom": 86}]}, {"point": "intermediate 2", "what": "an intermediate with the bond whole, and a new group other than water on the metal", "molecules": "Ti₂H₁₀NO₈F₂⁻ + 2 H₂O", "free_energy_at_25_C_kJ_per_mol": {"ωB97M-V": -56.3, "PBE0-D3(BJ)": -36.6, "r²SCAN-D4": -55.8, "LC-ωPBE-D3(BJ)": -46.2, "ωB97M-V in C-PCM": -73.8}, "energy_without_thermal_terms_by_ωB97M-V_kJ_per_mol": -167.3, "centre": "Ti3", "centre's_charge": 1.55, "centre's_neighbours": [{"atoms": "Ti3–N6", "group": "NH₂(Ti), which leaves", "length_ang": 2.138, "bond_order": 0.49, "charge": -0.94, "hydrogen_bonds_accepted": 0}, {"atoms": "Ti3–O2", "group": "O(O)", "length_ang": 2.005, "bond_order": 0.57, "charge": -0.5, "hydrogen_bonds_accepted": 1, "angle_from_the_leaving_atom": 87}, {"atoms": "Ti3–O4", "group": "OH", "length_ang": 1.833, "bond_order": 0.99, "charge": -0.76, "hydrogen_bonds_accepted": 1, "angle_from_the_leaving_atom": 98}, {"atoms": "Ti3–O5", "group": "OH₂", "length_ang": 2.134, "bond_order": 0.34, "charge": -0.73, "hydrogen_bonds_accepted": 0, "angle_from_the_leaving_atom": 79}, {"atoms": "Ti3–F11", "group": "F", "length_ang": 1.86, "bond_order": 0.69, "charge": -0.56, "hydrogen_bonds_accepted": 0, "angle_from_the_leaving_atom": 87}, {"atoms": "Ti3–F12", "group": "F", "length_ang": 1.869, "bond_order": 0.66, "charge": -0.57, "hydrogen_bonds_accepted": 0, "angle_from_the_leaving_atom": 160}]}, {"point": "saddle 3", "what": "Between the two ends of its descents, Ti3–N6 breaks.", "unstable_mode_per_cm": "50i", "that_mode_mostly_changes": ["Ti3–N6"], "free_energy_at_25_C_kJ_per_mol": {"ωB97M-V": -29.8, "PBE0-D3(BJ)": -19.6, "r²SCAN-D4": -31.5, "LC-ωPBE-D3(BJ)": -17.8, "ωB97M-V in C-PCM": -51.0}, "energy_without_thermal_terms_by_ωB97M-V_kJ_per_mol": -120.0, "centre": "Ti3", "centre's_charge": 1.47, "centre's_neighbours": [{"atoms": "Ti3–N6", "group": "NH₂(Ti), which leaves", "length_ang": 3.316, "bond_order": 0.04, "charge": -0.89, "hydrogen_bonds_accepted": 0}, {"atoms": "Ti3–O2", "group": "O(O)", "length_ang": 1.911, "bond_order": 0.66, "charge": -0.47, "hydrogen_bonds_accepted": 1, "angle_from_the_leaving_atom": 79}, {"atoms": "Ti3–O5", "group": "O", "length_ang": 1.675, "bond_order": 1.69, "charge": -0.76, "hydrogen_bonds_accepted": 1, "angle_from_the_leaving_atom": 73}, {"atoms": "Ti3–F11", "group": "F", "length_ang": 1.841, "bond_order": 0.7, "charge": -0.57, "hydrogen_bonds_accepted": 0, "angle_from_the_leaving_atom": 175}, {"atoms": "Ti3–F12", "group": "F", "length_ang": 1.853, "bond_order": 0.64, "charge": -0.6, "hydrogen_bonds_accepted": 0, "angle_from_the_leaving_atom": 71}]}, "the products' complex"], "barrier_at_25_C_kJ_per_mol": {"ωB97M-V": 30.4, "PBE0-D3(BJ)": 31.0, "r²SCAN-D4": 35.6, "LC-ωPBE-D3(BJ)": 28.4, "ωB97M-V in C-PCM": 41.0}}, "net_reaction": {"about": "That bond's reaction with the neutral reagent, between separate molecules in the continuum with no explicit water, each at 1 mol/L but for water, which is pure. The form of O[O][Ti]([OH])([OH])[NH][Ti]([OH])([OH])[OH] that is used has NH₂(Ti)(Ti) and O(Ti) in place of the named form's NH(Ti)(Ti) and OH(Ti), since none was found that is clearly lower by ωB97M-V. The form of [NH2][Ti]([OH])([OH])[OH] that is used has NH₃(Ti) and O(Ti) in place of the named form's NH₂(Ti) and OH(Ti), since none was found that is clearly lower by ωB97M-V. Against eight measured equilibria, ωB97M-V's net reactions are 28 kJ/mol (109%) too favourable for the four in which HF replaces a borate's OH, and 6 (47%) off on average for the rest. Against the NBS tables (Wagman et al., J. Phys. Chem. Ref. Data 11, Suppl. 2, 1982), ωB97M-V in SMD hydrates a lone HF 14 kJ/mol (43%) too weakly, and a water 4 kJ/mol (16%) too strongly, which by itself makes the side with HF too high.", "smiles": "F + O[O][Ti]([OH])([OH])[NH][Ti]([OH])([OH])[OH] >> O[O][Ti]([OH])([OH])[F] + [NH2][Ti]([OH])([OH])[OH]", "free_energy_at_25_C_kJ_per_mol": {"ωB97M-V": -96.7, "PBE0-D3(BJ)": -86.2, "r²SCAN-D4": -92.2, "LC-ωPBE-D3(BJ)": -95.6, "CCSD(T)": -100.4, "ωB97M-V in C-PCM": -94.2}, "energy_without_thermal_terms_by_ωB97M-V_kJ_per_mol": -87.4}, "starts_in_the_search": 7292, "doubts": ["Some of these results are doubtful; see the notes after them."], "series": ["Ti(OH)₂–NHTi(OH)₃, with OH or OOH on the centre, in which what changes is the number of OOH groups on the centre", "Ti(OOH)(OH)₂–NHTi(OH)₃ with each etchant"], "structures_ang": {"the separate cluster": ["O 0.306 1.453 1.541", "O -0.389 2.413 0.696", "Ti 0.699 1.477 -0.501", "O -0.212 1.579 -2.054", "O 2.331 2.186 -0.757", "N 0.823 -0.584 -0.375", "Ti -0.826 -1.591 0.425", "O -0.344 -3.295 0.944", "O -1.180 -0.556 1.719", "O -2.134 -1.607 -0.872", "H -0.382 0.675 1.721", "H -1.145 1.363 -2.215", "H 2.814 2.800 -0.179", "H 1.059 -0.968 -1.298", "H -0.162 -3.550 1.862", "H 1.618 -0.811 0.239", "H -2.877 -0.984 -0.896"], "the reactants' complex": ["O -2.137 0.828 1.224", "O -1.746 0.581 2.607", "Ti -1.308 -1.036 1.742", "O -0.590 -1.931 3.161", "O 2.059 -0.231 -1.316", "N 0.610 -0.262 1.162", "Ti 1.116 1.303 -0.200", "O 2.387 1.998 0.585", "O -0.376 2.386 0.395", "O 1.302 2.343 -2.057", "F 1.131 -2.560 -0.963", "F 2.132 0.714 -3.669", "O -2.951 -1.882 1.673", "O -1.032 -1.915 -0.156", "O -0.812 0.425 -1.659", "H -1.426 1.524 0.879", "H 1.190 -1.077 0.937", "H 1.649 1.733 -2.828", "H 0.987 0.073 2.055", "H -0.188 3.089 1.035", "H 2.137 -0.006 -2.296", "H 1.901 3.104 -2.010", "H 1.712 -1.174 -1.234", "H -3.503 -2.137 0.919", "H 0.158 -1.651 3.711", "H -0.075 -2.236 -0.513", "H -1.683 -2.584 -0.416", "H -1.065 -0.423 -1.237", "H -1.578 1.003 -1.533"], "saddle 1": ["O 1.129 1.119 1.538", "O 0.135 0.188 1.037", "Ti -0.381 1.692 -0.044", "O 0.371 3.353 -0.099", "O -1.549 2.161 1.732", "N 0.777 0.801 -1.566", "Ti 1.640 -1.052 -1.002", "O 2.528 -1.512 -2.313", "O -1.825 1.997 -1.114", "O 2.849 -0.169 0.184", "F -0.209 -4.145 -0.483", "F -2.152 -0.445 -0.398", "O -3.077 0.015 1.966", "O 1.624 -2.737 0.275", "O -0.287 -1.781 -1.396", "H 1.974 0.745 1.106", "H 0.208 0.695 -2.410", "H -2.166 1.397 1.949", "H 1.530 1.444 -1.828", "H -0.397 -2.746 -1.123", "H -2.319 1.143 -1.116", "H 3.725 0.128 -0.100", "H -2.725 -0.629 2.599", "H -2.109 2.949 1.648", "H -2.745 -0.280 1.071", "H 0.903 -3.447 0.020", "H 2.471 -3.191 0.406", "H 1.138 3.577 0.449", "H -1.063 -1.268 -0.989"], "intermediate 1": ["O 1.072 0.877 1.104", "O 2.443 0.996 0.635", "Ti 2.154 -0.846 0.420", "O 1.325 1.871 -2.507", "O 3.593 -1.516 -0.472", "N 0.548 -2.150 0.651", "Ti -1.444 -1.394 0.911", "O -2.332 -2.788 1.097", "O 1.197 -0.567 -1.413", "O -1.304 -0.830 -0.948", "F 2.685 -1.346 2.103", "F -0.087 2.407 -0.378", "O -3.093 0.032 0.944", "O -2.665 2.211 -0.478", "O -0.952 -0.776 2.641", "H 0.531 1.497 0.441", "H 2.184 2.314 -2.432", "H 0.537 -2.773 -0.164", "H 0.766 -2.745 1.455", "H 1.363 0.302 -1.873", "H 0.182 -0.658 -1.336", "H -1.848 -1.273 -1.614", "H 0.792 2.200 -1.735", "H -3.394 0.293 1.829", "H -2.953 0.884 0.429", "H -3.038 3.016 -0.090", "H -1.674 2.331 -0.447", "H -0.299 -0.059 2.664", "H 3.710 -1.508 -1.435"], "held point 1": ["O 0.622 0.705 -1.834", "O -0.043 1.960 -1.483", "Ti 1.711 1.994 -0.693", "O 1.505 -2.875 -0.454", "O 2.876 2.633 -1.939", "N -0.448 1.319 1.765", "Ti -1.129 -0.363 1.205", "O -0.025 -1.379 2.197", "O 2.550 0.816 0.331", "O -2.257 1.003 -0.198", "F 1.392 3.474 0.355", "F 2.437 -1.409 1.485", "O -0.496 -1.031 -0.527", "O -2.808 -1.028 -2.043", "O -2.796 -0.905 1.781", "H 0.103 -0.092 -1.251", "H 1.269 -3.744 -0.098", "H 0.303 1.439 2.443", "H -0.844 2.222 1.505", "H 2.484 -0.088 0.794", "H -2.710 0.437 -0.863", "H -1.567 1.488 -0.712", "H 1.945 -2.393 0.300", "H 0.152 -1.782 -0.498", "H 0.961 -1.419 2.002", "H -3.436 -1.708 -1.756", "H -1.964 -1.250 -1.584", "H -3.574 -0.327 1.778", "H 3.786 2.301 -2.009"], "the products' complex": ["O 0.560 -0.280 -3.624", "O 1.042 -0.720 -2.328", "Ti 0.246 -2.398 -1.585", "O 1.585 -1.943 -0.081", "O -1.182 -2.023 -0.785", "N 0.563 1.550 3.230", "Ti 0.361 1.723 1.037", "O -1.463 2.269 1.269", "O 1.767 0.322 0.901", "O 1.222 3.131 0.882", "F 0.734 -4.178 -1.319", "F -0.295 -2.735 -3.365", "O -0.090 1.291 -0.995", "O -2.528 0.242 -1.510", "O -0.901 -0.488 1.496", "H -2.152 -0.638 -1.258", "H 1.665 -0.963 0.336", "H 0.146 2.341 3.726", "H -1.038 1.045 -1.163", "H -1.622 3.224 1.294", "H 2.668 0.654 0.782", "H 0.096 0.704 3.568", "H 2.486 -2.289 -0.179", "H 0.433 0.559 -1.430", "H 1.540 1.490 3.527", "H -3.189 0.439 -0.829", "H 0.137 -1.095 -3.970", "H -0.993 -1.054 0.693", "H -1.801 -0.179 1.680"], "saddle 2": ["O 2.905 1.348 -0.275", "O 3.120 -0.080 -0.237", "Ti 1.794 -1.317 0.480", "O 1.232 1.447 -2.407", "O 2.543 -2.752 0.120", "N -0.169 -1.995 1.116", "Ti -1.927 -0.939 0.750", "O -3.155 -1.751 1.490", "O 0.724 -0.957 -1.317", "O -1.855 -1.468 -1.075", "F 2.181 -1.040 2.298", "F 0.885 1.406 1.241", "O -2.690 0.935 0.114", "O -0.694 2.451 -0.565", "O -1.104 0.308 2.242", "H 2.153 1.483 0.378", "H 1.971 1.554 -1.756", "H -0.291 -2.917 0.685", "H -0.073 -2.178 2.119", "H 0.870 -0.109 -1.811", "H -0.246 -1.181 -1.371", "H -2.231 -2.311 -1.368", "H 1.625 1.531 -3.289", "H -3.339 0.874 -0.605", "H -1.954 1.559 -0.214", "H -0.071 2.129 0.139", "H -0.241 2.195 -1.393", "H -1.694 0.988 2.604", "H -0.267 0.788 1.909"], "intermediate 2": ["O 0.026 0.306 -2.185", "O -0.854 0.010 -1.083", "Ti -0.918 -1.855 -0.350", "O 0.240 -2.271 -1.710", "O -2.186 -0.899 1.075", "N 0.523 -1.222 1.097", "Ti 0.876 0.855 1.180", "O 0.438 2.866 0.457", "O -0.884 1.050 2.006", "O 1.978 1.110 2.387", "F -0.812 -3.540 0.431", "F -2.578 -2.261 -1.107", "O 3.026 -1.774 -1.081", "O 1.932 0.686 -0.480", "O -1.876 2.457 -0.784", "H 2.720 -0.864 -0.846", "H 0.381 -1.498 -2.302", "H 1.388 -1.723 0.872", "H 0.244 -1.568 2.019", "H 1.069 3.208 -0.196", "H -0.903 1.162 2.968", "H 2.635 1.339 -0.618", "H -1.768 -0.073 1.522", "H -3.064 -0.651 0.748", "H 2.186 -2.216 -1.309", "H -0.452 2.849 -0.005", "H 0.868 0.550 -1.679", "H -1.626 1.497 -0.877", "H -2.608 2.469 -0.149"], "saddle 3": ["O -2.952 0.006 1.651", "O -1.650 0.511 2.091", "Ti -1.293 -1.305 2.564", "O 2.054 1.980 0.317", "O 0.349 -1.323 2.892", "N 0.272 -1.094 -0.352", "Ti -0.858 -0.129 -1.528", "O -2.653 0.165 -0.907", "O 0.035 0.966 -2.772", "O -1.294 -1.525 -2.611", "F -2.157 -1.580 4.166", "F -1.743 -2.787 1.546", "O -0.514 1.512 -0.154", "O 2.577 0.033 2.204", "O 2.708 1.183 -2.247", "H -2.880 0.053 0.632", "H 2.417 1.692 -0.554", "H 0.482 -2.086 -0.451", "H 0.861 -0.666 0.359", "H -3.344 -0.339 -1.363", "H 3.213 -0.631 1.898", "H 1.756 1.121 -2.513", "H 2.280 1.263 0.958", "H 0.450 1.732 0.022", "H -0.899 1.278 0.726", "H 1.771 -0.486 2.467", "H -0.140 0.814 -3.714", "H 3.077 1.897 -2.789", "H -1.926 -2.255 -2.537"]}, "notes_on_the_results": {"doubts": ["For held point 1: a further imaginary mode of 158i cm⁻¹ remained, though it was pushed along that mode and relaxed again.", "The highest point of the climb is held point 1, and no saddle, so the barrier is only a rough one."]}, "run_times": ["search by a learned potential (OrbMol-v2) plus a model of solvation (29 atoms): 770 s on 32 vCPUs (Intel Xeon).", "convergence of saddles, with the descents to their ends, by B3LYP-D4 in C-PCM water, in PySCF, 10 runs (29 atoms): 458 to 1,700 s each on 16 vCPUs (AMD EPYC, Intel Xeon).", "relaxation of the lowest candidates by B3LYP-D4 in C-PCM water, in PySCF, 9 runs (29 atoms): 165 to 1,651 s each on 16 vCPUs (AMD EPYC).", "search by a learned potential (OrbMol-v2) plus a model of solvation, 10 runs (10 to 29 atoms): 38 to 1,711 s each on 16 vCPUs (AMD EPYC, Intel Xeon).", "vibrations by B3LYP-D4 in C-PCM water, in PySCF, 10 runs (29 atoms): 957 to 1,692 s each on 32 vCPUs (AMD EPYC, Intel Xeon).", "def2-TZVPD single points in PySCF, in four functionals in SMD water, and in ωB97M-V also in C-PCM and a vacuum, 16 runs (29 atoms): 1,225 to 1,874 s each on 8 vCPUs (AMD EPYC, Intel Xeon).", "relaxed scan of a bond by B3LYP-D4 in C-PCM water, in PySCF (29 atoms): 915 s on 16 vCPUs (AMD EPYC).", "relaxation of the lowest candidates by B3LYP-D4 in C-PCM water, in PySCF (17 atoms): 375 s on 8 vCPUs (AMD EPYC).", "vibrations by B3LYP-D4 in C-PCM water, in PySCF (17 atoms): 475 s on 16 vCPUs (AMD EPYC).", "relaxation of the lowest candidates by B3LYP-D4 in C-PCM water, in PySCF, 7 runs (2 to 12 atoms): 12 to 153 s each on 4 vCPUs (AMD EPYC, Intel Xeon).", "vibrations by B3LYP-D4 in C-PCM water, in PySCF, 6 runs (2 to 12 atoms): 7 to 189 s each on 4 vCPUs (AMD EPYC, Intel Xeon).", "def2-TZVPD single points in PySCF, in four functionals in SMD water, and in ωB97M-V also in C-PCM and a vacuum, 6 runs (2 to 17 atoms): 11 to 660 s each on 4 vCPUs (AMD EPYC, Intel Xeon).", "search by a learned potential (OrbMol-v2) plus a model of solvation, 3 runs (2 to 10 atoms): 11 to 338 s each on 4 vCPUs (AMD EPYC)."]}